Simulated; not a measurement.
{"formula": "RbLaCuSe3", "space_group": "Cmcm", "property": "band gap", "method": {"name": "HSE06, without phonons or spin–orbit coupling", "program": "dft", "known_error": "In our tests on 44 magnetic insulators of 3d metals, HSE06 missed the measured gap, mostly an edge of absorption, by 0.7 eV on average, and was usually too wide."}, "notes": ["Whether the gap is direct is judged in the zone of the magnetic cell, which is twice as large as the crystal's primitive cell and folds its bands.", "The remaining notes are on the crystal's structure and ground state.", "r²SCAN+rVV10 can give a metal moments that are too large, or that the real one lacks, and can choose the wrong order."], "values": {"band_gap_eV": 0.49, "gap_type": "indirect", "least_direct_gap_eV": 0.81, "sizes_of_the_largest_moments_within_atomic_spheres_μB": {"Cu": 0.38, "Se": 0.14}}, "structure": {"cell": {"a": 4.323, "b": 13.974, "c": 11.608}, "sites": [["Rb", "4c", 0, 0.2632, 0.25], ["La", "4a", 0, 0, 0], ["Cu", "4c", 0, 0.5497, 0.25], ["Se", "4c", 0, 0.9581, 0.25], ["Se", "8f", 0, 0.3647, 0.5696]], "relaxed_in": "r²SCAN+rVV10", "starting_structure": "a calculated one from the Alexandria database"}, "ground_state": {"method": "r²SCAN+rVV10", "program": "dft", "energy_above_hull_meV_per_atom": 102, "band_gap_eV": 0.0, "magnetic_order": "antiferromagnetic"}, "run_times": {"this_property": ["HSE06 single point with band energies, 2 runs (24 atoms, 12 k-points, spin-polarised): 92 s (bands at 5 k-points) and 98 s (bands at 4 k-points) on 32 vCPUs (Intel Xeon).", "PBEsol+U single point (24 atoms, 4 k-points, spin-polarised): 20 s on 4 vCPUs (Intel Xeon).", "HSE06 single point (24 atoms, 12 k-points, spin-polarised): 96 s on 32 vCPUs (Intel Xeon).", "Together these used 2.6 vCPU-hours."]}}